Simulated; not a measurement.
{"formula": "InF3", "space_group": "Pnma", "property": "refractive index and optical absorption", "method": {"name": "r²SCAN by independent particles, moved to HSE06's gap, without excitons, local fields, phonons or spin–orbit coupling", "program": "dft", "known_error": "In our tests on 54 crystals with direct gaps over 1.2 eV, it missed the refractive index measured below the gap by 3% on average, while Abbe numbers were about a quarter too high, and absorption near the edge was often only half the measured."}, "notes": ["The onsets rest on HSE06's gap, which is too narrow in such halides, and leave out excitons, which lower a real edge and so take back part of that error. In our tests on five, that gap lay from 1.5 eV under the measured edge of absorption to 0.3 above it.", "The remaining notes are on the crystal's structure and ground state.", "The gap of a halide in r²SCAN is typically 25 to 35% too narrow, by our tests."], "structure": {"cell": {"a": 5.641, "b": 6.826, "c": 4.752}, "sites": [["In", "4c", 0.1319, 0.25, 0.0384], ["F", "4c", 0.4612, 0.25, 0.8524], ["F", "8d", 0.1604, 0.5688, 0.8324]], "relaxed_in": "r²SCAN", "starting_structure": "a calculated one from the Open Quantum Materials Database"}, "values": {"refractive_index_at_long_wavelengths": 1.58, "electronic_permittivity": 2.51, "refractive_index_at_589_nm": 1.6, "refractive_index_at_589_nm_by_polarisation": {"along a": 1.62, "along b": 1.59, "along c": 1.58}, "birefringence_at_long_wavelengths": 0.036, "birefringence_at_589_nm": 0.036, "abbe_number": 67, "onset_of_direct_absorption_at_1_per_μm_eV": 5.57, "onset_above_band_gap_eV": 0.05, "onset_of_direct_absorption_at_10_per_μm_eV": 6.6, "direct_absorption_at_589_nm_per_μm": 0, "efficiency_of_an_ideal_solar_cell_0.5_μm_thick_by_direct_absorption_percent": 0.0}, "measured": ["Measured on InF3 (R-3c): refractive index 1.453 (at 589 nm, only one index listed).", "Measured on InF3 (R-3c): refractive index 1.449 (at 589 nm, in the basal plane).", "Measured on InF3 (R-3c): refractive index 1.43 (at 589 nm, along c)."], "ground_state": {"method": "r²SCAN", "program": "dft", "energy_above_hull_meV_per_atom": 20, "magnetic_order": "none"}, "notes_on_the_results": {"notes": ["Every transition is moved up by 1.39 eV, which makes the least direct gap 5.52 eV, as in HSE06. That is also its band gap.", "The transition across r²SCAN's least direct gap, at Γ, is allowed: its Kane energy 2|p|²/m is 1.75 eV, as a mean over polarisations (0.00 along a, 5.3 along b and 0.00 along c).", "Some polarisation reaches 1 per μm at 5.52 eV, and at 6.26 eV all of them do, a spread of 0.74 eV. By axis, it is first reached at 6.26 eV along a, 5.52 eV along b and 5.82 eV along c.", "Up to 13 eV, the mean ε₂, smoothed by 0.1 eV, has peaks of 1.5 at 9.9 eV and 1.4 at 12.2 eV.", "The remaining notes are on the crystal's structure and ground state.", "The crystal lies 20 meV per atom above another structure of this formula, a measured one (COD 1535574) in space group R-3c."]}, "run_times": {"this_property": ["HSE06 single point with band energies (16 atoms, 36 k-points, bands at 9 k-points): 21 s on 16 vCPUs (Intel Xeon).", "r²SCAN single point with independent-particle optics (16 atoms, 96 k-points, 48-point k-mesh for the optics, 111 bands, k·p interpolation between the k-points): 65 s on 4 vCPUs (Intel Xeon).", "r²SCAN single point with independent-particle optics (16 atoms, 96 k-points, 1 k-point for the optics, 26 empty bands): 20 s on 4 vCPUs (Intel Xeon).", "Together these used 11 vCPU-minutes."]}}